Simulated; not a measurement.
{"material": "Fm-3m ZrN(100) on P4/mcc NbTe₄(110)", "family": "joints between two conductors", "design": {"substrate": "NbTe4", "film": "ZrN", "fit": 1}, "method": "One abrupt interface between two stoichiometric slabs in vacuum, at 0 K, with the film strained to the substrate. Indices are on the axes of each space group's standard setting. Each crystal was relaxed beforehand in r²SCAN+rVV10 in VASP. The learned potential PET-MAD ranked its faces and endings, and with D3 chose the arrangement, and but for magnetic metals and some other magnets set the film's thinning and inner displacements and each slab's far face, which DFT holds as they are. r²SCAN+rVV10 in our DFT code (PAW, 480 eV, dipole correction) relaxed up to 6 Å on each side of the interface, and the same atoms of each slab alone, for up to three pairs of endings. The values are those of the pair with the highest work of separation less the cost of its two cuts, which is the potential's less what the bare slabs gain in DFT.", "check_against_measurements": {"summary": "The works were compared with published values for 30 pairs. The 6 pairs of solid elements, whose values rest on estimated surface energies, were 0.27 J/m² off (root mean square), but the 24 of a metal on a carbide, nitride or boride, mostly measured as liquid drops and then raised by 28% (the median by which the solid metals' calculated surface energies exceed their liquids' measured surface tensions), were 1.3 J/m² too high on average, and their differences hardly beat predicting none (1.15 against 1.26 J/m²). The work functions of 41 faces, nearly all of elements, were 0.31 eV off, and 0.11 eV too low on average. Works between other compounds, and the distance, are unchecked. About a fifth of the library was added after this comparison: most of its magnets, ordered alloys and semimetals, every crystal of over 24 atoms, and those with Pr, Nd or a noble gas.", "properties": {"work of separation": {"bar": "missed, with an error in a change of 1.18 J/m², against a bar of 0.45 and 1.44 for predicting no change", "least_change_taken_as_resolved": "1.45 J/m²"}, "contact potential": {"bar": "missed, with an error in a change of 0.41 eV, against a bar of 0.30 and 0.82 for predicting no change", "least_change_taken_as_resolved": "0.45 eV"}}}, "warnings": ["Nothing tests how far the two crystals would react in time, or whether this interface could be grown. Other faces, endings or oxygen contents can give very different values."], "caution": "Some of these results are doubtful; see the notes after them.", "substrate": {"formula": "NbTe4", "space_group": "P4/mcc", "lattice_lengths_A": [6.55, 6.55, 6.895], "face": "(110)", "cells_in_the_ending": 1, "outer_planes_before_relaxing": "Te₂, Te₂ at 1.3 Å, Nb₂ at 2.2 Å", "on_the_relaxed_bare_face": "each element's outermost atom lies at a depth of 0.0 Å for Te and 2.2 Å for Nb", "bare_work_function_eV": 3.99}, "film": {"formula": "ZrN", "space_group": "Fm-3m", "lattice_lengths_A": [4.58, 4.58, 4.58], "face": "(100)", "cells_in_the_ending": 1, "outer_planes_before_relaxing": "ZrN, ZrN at 2.3 Å", "on_the_relaxed_bare_face": "each element's outermost atom lies at a depth of 0.0 Å for N and 0.2 Å for Zr", "note": "The lattice lengths are the unstrained crystal's, and the bare levels the strained film's.", "bare_work_function_eV": 2.2}, "fit": "12 cells of ZrN(100) on 2 of NbTe₄(110), with [010] along [1-10], in 127.7 Å² and 204 atoms; the film is strained by +1.1% and +0.4% in the plane and +0.0% along its normal", "values": {"work_of_separation_J_per_m2": 1.02, "shortest_distance_across_A": 2.66, "contact_potential_eV": -1.79}, "standard_errors": {}, "definitions": {"work_of_separation_J_per_m2": "The energy to part the interface into two relaxed slabs, with the film still strained.", "shortest_distance_across_A": "The shortest distance between an atom of the substrate and one of the film.", "contact_potential_eV": "The film's work function less the substrate's, on the bare faces that join."}, "search": ["the learned potential PET-MAD, with D3's dispersion, relaxed 32 placings, and has a work of separation of 0.88 J/m² for this one", "NbTe₄ ends, before relaxing and in one cell of its face, in Te₂, Te₂ at 1.3 Å, Nb₂ at 2.2 Å", "ZrN ends, before relaxing and in one cell of its face, in ZrN, ZrN at 2.3 Å"], "other_endings": [], "bonding": "shortest distance across 2.66 Å (N–Te, the film's atom first); contacts within 1.17 times their covalent radii and 0.7 Å of both atoms' shortest: Zr–Te 8.6 per nm² at 2.85–3.51 Å", "structure": {"cell_A": [[0.0, 9.263, 0.0], [-13.789, 0.0, 0.0], [0.0, 0.0, 40.96]], "symbols": "Te Te Te Te Nb Nb Te Te Te Te Te Te Te Te Nb Nb Te Te Te Te Te Te Te Te Nb Nb Te Te Te Te Te Te Te Te Nb Nb Te Te Te Te Te Te Te Te Nb Nb Te Te Te Te Te Te Te Te Nb Nb Te Te Te Te Zr N Zr N Zr N Zr N Zr N Zr N Zr N Zr N Zr N Zr N Zr N Zr N Zr N Zr N Zr N Zr N Zr N Zr N Zr N Zr N Zr N Zr N Zr N Zr N Zr N Zr N Zr N Zr N Zr N Zr N Zr N Zr N Zr N Zr N Zr N Zr N Zr N Zr N Zr N Zr N Zr N Zr N Zr N Zr N Zr N Zr N Zr N Zr N Zr N Zr N Zr N Zr N Zr N Zr N Zr N Zr N Zr N Zr N Zr N Zr N Zr N Zr N Zr N Zr N Zr N Zr N Zr N Zr N Zr N Zr N Zr N Zr N", "substrate_atoms": 60, "positions_from_the_learned_potential_A": [[-6.89, 8.68, 6.81], [-3.45, 0.59, 6.8], [-6.89, 1.97, 7.79], [-3.45, 7.3, 7.79], [-1.72, 0.0, 9.04], [-5.17, 0.0, 9.04], [-6.89, 7.03, 9.72], [-3.45, 2.23, 9.72], [-6.9, 0.85, 11.21], [-3.45, 8.41, 11.22], [-6.9, 3.74, 11.29], [-3.45, 5.53, 11.29], [-6.89, 6.79, 12.63], [-3.45, 2.47, 12.63], [-1.72, 4.63, 13.48], [-5.17, 4.63, 13.48], [-6.89, 2.47, 14.33], [-3.45, 6.79, 14.33], [-6.89, 5.55, 15.63], [-3.44, 3.79, 15.66], [-6.75, 8.49, 15.84], [-3.46, 0.87, 15.98], [-6.83, 2.37, 17.19], [-3.59, 7.01, 17.31], [-1.87, 9.26, 18.16], [-5.14, 0.1, 18.16], [-7.18, 7.27, 19.44], [-3.46, 2.2, 19.38], [-6.9, 1.47, 20.03], [-3.56, 7.94, 20.02], [-13.79, 8.68, 6.81], [-10.34, 0.59, 6.8], [-13.78, 1.97, 7.79], [-10.34, 7.3, 7.79], [-8.61, 0.0, 9.04], [-12.06, 0.0, 9.04], [-13.79, 7.03, 9.72], [-10.34, 2.23, 9.72], [-0.0, 0.85, 11.21], [-10.34, 8.41, 11.22], [-0.0, 3.74, 11.29], [-10.34, 5.53, 11.29], [0.0, 6.79, 12.63], [-10.34, 2.47, 12.63], [-8.62, 4.63, 13.48], [-12.07, 4.63, 13.48], [0.0, 2.47, 14.33], [-10.34, 6.79, 14.33], [-0.02, 5.49, 15.65], [-10.36, 3.74, 15.67], [-0.14, 8.39, 15.89], [-10.39, 0.81, 16.02], [-0.03, 2.17, 17.3], [-10.28, 7.12, 17.25], [-8.31, 0.07, 17.96], [-12.34, 9.02, 18.11], [-0.23, 6.99, 19.18], [-10.32, 1.36, 19.5], [-0.03, 1.15, 20.06], [-10.99, 7.3, 20.27], [-1.37, 2.32, 33.96], [-1.37, 4.63, 34.16], [-12.87, 2.32, 31.78], [-1.37, 2.32, 31.82], [-1.37, 2.32, 29.51], [-1.37, 0.0, 29.51], [-12.87, 2.32, 27.22], [-1.37, 2.32, 27.22], [-1.39, 2.32, 24.96], [-12.87, 2.31, 24.88], [-12.88, 2.34, 22.7], [-1.41, 2.35, 22.71], [-3.67, 4.63, 33.96], [-3.67, 6.95, 34.16], [-1.38, 4.63, 31.78], [-3.67, 4.63, 31.82], [-3.67, 4.63, 29.51], [-3.67, 2.32, 29.51], [-1.37, 4.63, 27.22], [-3.67, 4.63, 27.22], [-3.68, 4.63, 24.95], [-1.38, 4.64, 24.89], [-1.39, 4.64, 22.74], [-3.68, 4.64, 22.61], [-1.37, 6.95, 33.96], [-1.37, 0.0, 34.16], [-12.87, 6.95, 31.78], [-1.37, 6.95, 31.82], [-1.37, 6.95, 29.51], [-1.37, 4.63, 29.51], [-12.87, 6.95, 27.22], [-1.37, 6.95, 27.22], [-1.37, 6.96, 24.95], [-12.86, 6.95, 24.84], [-12.92, 6.94, 22.53], [-1.38, 6.94, 22.68], [-3.67, 0.0, 33.96], [-3.67, 2.32, 34.16], [-1.38, 0.0, 31.78], [-3.67, 0.0, 31.82], [-3.67, 0.0, 29.51], [-3.67, 6.95, 29.51], [-1.37, 0.0, 27.22], [-3.67, 0.0, 27.22], [-3.68, 0.02, 24.95], [-1.37, 0.01, 24.85], [-1.4, 0.0, 22.64], [-3.68, 0.05, 22.73], [-5.97, 2.32, 33.96], [-5.97, 4.63, 34.16], [-3.67, 2.32, 31.78], [-5.97, 2.32, 31.82], [-5.97, 2.32, 29.51], [-5.97, 0.0, 29.51], [-3.67, 2.32, 27.22], [-5.97, 2.32, 27.22], [-5.97, 2.31, 24.95], [-3.68, 2.32, 24.87], [-3.67, 2.33, 22.59], [-5.94, 2.36, 22.74], [-8.27, 4.63, 33.96], [-8.27, 6.95, 34.16], [-5.97, 4.63, 31.78], [-8.27, 4.63, 31.82], [-8.27, 4.63, 29.51], [-8.27, 2.32, 29.51], [-5.97, 4.63, 27.22], [-8.27, 4.63, 27.22], [-8.27, 4.64, 24.93], [-5.97, 4.64, 24.88], [-5.97, 4.64, 22.73], [-8.28, 4.63, 22.59], [-5.97, 6.95, 33.96], [-5.97, 0.0, 34.16], [-3.67, 6.95, 31.78], [-5.97, 6.95, 31.82], [-5.97, 6.95, 29.51], [-5.97, 4.63, 29.51], [-3.67, 6.95, 27.22], [-5.97, 6.95, 27.22], [-5.98, 6.96, 24.95], [-3.67, 6.96, 24.91], [-3.67, 6.92, 22.73], [-5.96, 6.93, 22.7], [-8.27, 0.0, 33.96], [-8.27, 2.32, 34.16], [-5.97, 0.0, 31.78], [-8.27, 0.0, 31.82], [-8.27, 0.0, 29.51], [-8.27, 6.95, 29.51], [-5.97, 0.0, 27.22], [-8.27, 0.0, 27.22], [-8.29, 9.25, 24.92], [-5.98, 0.01, 24.83], [-5.97, 9.25, 22.6], [-8.32, 9.24, 22.7], [-10.57, 2.32, 33.96], [-10.57, 4.63, 34.16], [-8.27, 2.32, 31.78], [-10.57, 2.32, 31.82], [-10.57, 2.32, 29.51], [-10.57, 0.0, 29.51], [-8.27, 2.32, 27.22], [-10.57, 2.32, 27.22], [-10.57, 2.3, 24.95], [-8.27, 2.31, 24.86], [-8.28, 2.31, 22.66], [-10.59, 2.35, 22.69], [-12.87, 4.63, 33.96], [-12.86, 6.95, 34.16], [-10.57, 4.63, 31.78], [-12.87, 4.63, 31.82], [-12.87, 4.63, 29.51], [-12.87, 2.32, 29.51], [-10.57, 4.63, 27.22], [-12.87, 4.63, 27.22], [-12.87, 4.64, 24.94], [-10.57, 4.63, 24.88], [-10.57, 4.63, 22.72], [-12.87, 4.62, 22.62], [-10.57, 6.95, 33.96], [-10.57, 0.0, 34.16], [-8.27, 6.95, 31.78], [-10.57, 6.95, 31.82], [-10.57, 6.95, 29.51], [-10.57, 4.63, 29.51], [-8.27, 6.95, 27.22], [-10.57, 6.95, 27.22], [-10.57, 6.97, 24.96], [-8.26, 6.95, 24.83], [-8.25, 6.96, 22.55], [-10.51, 6.87, 22.85], [-12.87, 0.0, 33.96], [-12.86, 2.32, 34.16], [-10.57, 0.0, 31.78], [-12.87, 0.0, 31.82], [-12.87, 0.0, 29.51], [-12.87, 6.95, 29.51], [-10.57, 0.0, 27.22], [-12.87, 0.0, 27.22], [-12.85, 9.25, 24.93], [-10.57, 9.26, 24.84], [-10.57, 0.02, 22.45], [-12.84, 9.22, 22.74]], "relaxed_positions_A": [[-6.89, 8.68, 6.81], [-3.45, 0.59, 6.8], [-6.89, 1.97, 7.79], [-3.45, 7.3, 7.79], [-1.72, 0.0, 9.04], [-5.17, 0.0, 9.04], [-6.89, 7.03, 9.72], [-3.45, 2.23, 9.72], [-6.9, 0.85, 11.21], [-3.45, 8.41, 11.22], [-6.9, 3.74, 11.29], [-3.45, 5.53, 11.29], [-6.89, 6.79, 12.63], [-3.45, 2.47, 12.63], [-1.72, 4.63, 13.48], [-5.17, 4.63, 13.48], [-6.89, 2.47, 14.33], [-3.45, 6.79, 14.33], [-6.89, 5.53, 15.62], [-3.44, 3.77, 15.64], [-6.74, 8.48, 15.9], [-3.49, 0.85, 15.99], [-6.8, 2.34, 17.2], [-3.55, 7.0, 17.27], [-1.88, 9.25, 18.16], [-5.11, 0.07, 18.23], [-7.1, 7.35, 19.5], [-3.45, 2.17, 19.38], [-6.91, 1.49, 20.07], [-3.5, 7.9, 20.05], [-13.79, 8.68, 6.81], [-10.34, 0.59, 6.8], [-13.78, 1.97, 7.79], [-10.34, 7.3, 7.79], [-8.61, 0.0, 9.04], [-12.06, 0.0, 9.04], [-13.79, 7.03, 9.72], [-10.34, 2.23, 9.72], [-0.0, 0.85, 11.21], [-10.34, 8.41, 11.22], [-0.0, 3.74, 11.29], [-10.34, 5.53, 11.29], [0.0, 6.79, 12.63], [-10.34, 2.47, 12.63], [-8.62, 4.63, 13.48], [-12.07, 4.63, 13.48], [0.0, 2.47, 14.33], [-10.34, 6.79, 14.33], [-0.02, 5.51, 15.63], [-10.35, 3.75, 15.65], [-0.14, 8.42, 15.91], [-10.39, 0.81, 16.08], [-0.04, 2.17, 17.3], [-10.3, 7.16, 17.29], [-8.29, 0.11, 18.02], [-12.38, 9.04, 18.15], [-0.2, 6.96, 19.19], [-10.35, 1.36, 19.56], [-0.08, 1.13, 20.1], [-10.91, 7.25, 20.28], [-1.38, 2.32, 33.97], [-1.38, 4.63, 34.17], [-12.87, 2.32, 31.8], [-1.38, 2.31, 31.83], [-1.38, 2.32, 29.52], [-1.38, 0.0, 29.52], [-12.87, 2.32, 27.23], [-1.38, 2.32, 27.23], [-1.39, 2.29, 24.96], [-12.87, 2.31, 24.87], [-12.87, 2.32, 22.69], [-1.41, 2.36, 22.75], [-3.68, 4.63, 33.97], [-3.68, 6.95, 34.17], [-1.38, 4.63, 31.8], [-3.68, 4.63, 31.83], [-3.68, 4.63, 29.52], [-3.68, 2.32, 29.52], [-1.38, 4.63, 27.23], [-3.68, 4.63, 27.23], [-3.68, 4.62, 24.98], [-1.38, 4.63, 24.88], [-1.38, 4.65, 22.74], [-3.68, 4.64, 22.68], [-1.38, 6.95, 33.97], [-1.38, -0.0, 34.17], [-12.87, 6.95, 31.8], [-1.38, 6.95, 31.83], [-1.38, 6.95, 29.52], [-1.38, 4.63, 29.52], [-12.87, 6.95, 27.23], [-1.38, 6.95, 27.23], [-1.36, 6.97, 24.98], [-12.87, 6.94, 24.84], [-12.88, 6.95, 22.52], [-1.38, 6.93, 22.73], [-3.68, -0.0, 33.97], [-3.68, 2.32, 34.17], [-1.38, -0.0, 31.8], [-3.68, -0.0, 31.83], [-3.68, 0.0, 29.52], [-3.68, 6.95, 29.52], [-1.38, 0.0, 27.23], [-3.68, 0.0, 27.23], [-3.69, 0.02, 24.96], [-1.38, 0.0, 24.83], [-1.4, -0.02, 22.61], [-3.69, 0.09, 22.77], [-5.97, 2.32, 33.97], [-5.97, 4.63, 34.17], [-3.68, 2.32, 31.8], [-5.97, 2.31, 31.83], [-5.97, 2.32, 29.52], [-5.97, 0.0, 29.52], [-3.68, 2.32, 27.23], [-5.97, 2.32, 27.23], [-5.97, 2.29, 24.96], [-3.68, 2.32, 24.87], [-3.67, 2.32, 22.6], [-5.93, 2.37, 22.77], [-8.27, 4.63, 33.97], [-8.27, 6.95, 34.17], [-5.98, 4.63, 31.8], [-8.27, 4.63, 31.83], [-8.27, 4.63, 29.52], [-8.27, 2.32, 29.52], [-5.97, 4.63, 27.23], [-8.27, 4.63, 27.23], [-8.28, 4.64, 24.96], [-5.98, 4.63, 24.88], [-5.98, 4.64, 22.74], [-8.28, 4.63, 22.66], [-5.97, 6.95, 33.97], [-5.97, -0.0, 34.17], [-3.68, 6.95, 31.8], [-5.97, 6.95, 31.83], [-5.97, 6.95, 29.52], [-5.97, 4.63, 29.52], [-3.68, 6.95, 27.23], [-5.97, 6.95, 27.23], [-5.99, 6.97, 24.98], [-3.68, 6.95, 24.91], [-3.68, 6.93, 22.72], [-5.96, 6.92, 22.74], [-8.27, -0.0, 33.97], [-8.27, 2.32, 34.17], [-5.98, -0.0, 31.8], [-8.27, -0.0, 31.83], [-8.27, 0.0, 29.52], [-8.27, 6.95, 29.52], [-5.97, 0.0, 27.23], [-8.27, 0.0, 27.23], [-8.29, 9.25, 24.95], [-5.98, 0.0, 24.82], [-5.98, 9.24, 22.57], [-8.32, 9.22, 22.73], [-10.57, 2.32, 33.97], [-10.57, 4.63, 34.17], [-8.27, 2.32, 31.8], [-10.57, 2.31, 31.83], [-10.57, 2.32, 29.52], [-10.57, 0.0, 29.52], [-8.27, 2.32, 27.23], [-10.57, 2.32, 27.23], [-10.57, 2.28, 24.97], [-8.28, 2.31, 24.85], [-8.29, 2.3, 22.65], [-10.59, 2.35, 22.74], [-12.87, 4.63, 33.97], [-12.87, 6.95, 34.17], [-10.57, 4.63, 31.8], [-12.87, 4.63, 31.83], [-12.87, 4.63, 29.52], [-12.87, 2.32, 29.52], [-10.57, 4.63, 27.23], [-12.87, 4.63, 27.23], [-12.86, 4.64, 24.97], [-10.57, 4.62, 24.87], [-10.57, 4.64, 22.71], [-12.88, 4.62, 22.67], [-10.57, 6.95, 33.97], [-10.57, -0.0, 34.17], [-8.27, 6.95, 31.8], [-10.57, 6.95, 31.83], [-10.57, 6.95, 29.52], [-10.57, 4.63, 29.52], [-8.27, 6.95, 27.23], [-10.57, 6.95, 27.23], [-10.58, 6.99, 24.97], [-8.27, 6.94, 24.84], [-8.26, 6.97, 22.55], [-10.53, 6.87, 22.88], [-12.87, -0.0, 33.97], [-12.87, 2.32, 34.17], [-10.57, -0.0, 31.8], [-12.87, -0.0, 31.83], [-12.87, 0.0, 29.52], [-12.87, 6.95, 29.52], [-10.57, 0.0, 27.23], [-12.87, 0.0, 27.23], [-12.85, 9.24, 24.95], [-10.57, 9.26, 24.84], [-10.57, -0.01, 22.46], [-12.83, 9.21, 22.77]], "largest_force_eV_per_A": 0.073}, "notes_on_the_results": {"warnings": ["The joined cell has rearranged, moving an atom of Te in NbTe₄ by 1.3 Å, and another search could end elsewhere."]}, "run_times": ["structure search with the learned potential PET-MAD and D3 (204 atoms): 216 s on 16 vCPUs (AMD EPYC).", "r²SCAN+rVV10 relaxation of a slab in our DFT code, 3 runs (60 to 204 atoms): 45 to 1,219 s each on 16 vCPUs (AMD EPYC, Intel Xeon).", "r²SCAN+rVV10 single point of a slab in our DFT code, 3 runs (60 to 204 atoms): 121 to 383 s each on 16 vCPUs (Intel Xeon)."]}